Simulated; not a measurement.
{"formula": "Sr3SeF3", "space_group": "R-3", "property": "vacancy", "of": {"defect": "Se vacancy", "charge": 0}, "method": {"name": "r²SCAN supercell, relaxed in a fixed cell", "program": "dft", "known_error": "In 25 pure metals the vacancy's energy was 0.3 eV from the measured one on average and up to 1.1 eV off, and five vacancies other than O's in compounds with a gap were 0.2 to 1.1 eV too low; no alloy or metallic compound was checked, and of magnetic compounds only two oxides, whose O vacancies were 0.3 and 0.9 eV too high."}, "notes": ["It is in a supercell of 70 atoms that repeats every 11.0 Å.", "In the compound the chemical potential of Se is at most its element's, and wherever it is lower, the vacancy costs less by as much.", "Only the neutral defect was calculated, though in a crystal with a gap a charged one may cost less."], "structure": {"cell": {"a": 7.284, "c": 21.085}, "sites": [["Sr", "18f", 0.0004, 0.3274, 0.0881], ["Se", "6c", 0, 0, 0.3333], ["F", "18f", 0.002, 0.3322, 0.2057]], "relaxed_in": "r²SCAN", "starting_structure": "a calculated one from the Alexandria database"}, "values": {"formation_energy_with_its_atom_put_in_its_element_eV": 5.03, "the_same_with_no_atom_moved_eV": 5.06, "element_as": "trigonal Se (space group P3_121)", "change_of_net_moment_muB": 0.0}, "ground_state": {"method": "r²SCAN", "program": "dft", "energy_above_hull_meV_per_atom": 78, "magnetic_order": "none"}, "notes_on_the_results": {"notes": ["Relaxing moves the nearest atoms: 6 Sr by 0.03 Å inwards; 6 F by under 0.01 Å.", "The crystal's gap in r²SCAN is 0.94 eV, and the vacancy leaves no level deep in it, and no free electrons or holes. Its filled levels lie up to about 0.1 eV above the valence band, so any electrons that it frees lie there or lower.", "A learned potential (PET-OMat) gave DFT its first guess, and found no other low minimum by pushing the atoms around this vacancy.", "The remaining notes are on the crystal's structure and ground state.", "At its size, the gap in r²SCAN is typically 20 to 40% too narrow, by our tests, and can be under half the real one."]}, "run_times": {"this_property": ["The learned potential PET-OMat, relaxations of a supercell with a vacancy (69 atoms, 1 defect position): 30 s on 16 vCPUs (AMD EPYC).", "r²SCAN relaxation in a fixed cell, 3 runs (8 k-points, 4 steps): from 26 s (70 atoms) to 6.8 min (69 atoms, spin-polarised) on 16 vCPUs, summing to 8.0 min.", "r²SCAN single point, 5 runs: from 27 s (14 atoms, 180 k-points) to 6.5 min (69 atoms, 36 k-points, spin-polarised) on 16 vCPUs (AMD EPYC), summing to 13 min.", "r²SCAN single point (14 atoms, 40 k-points): 20 s on 4 vCPUs (Intel Xeon).", "Together these used 5.8 vCPU-hours.", "Its runs, timed or not, include those on the perfect crystal, but not any shared ones behind its element's energy."]}}